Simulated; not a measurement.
{"formula": "CsBeF3", "space_group": "Pnma", "property": "Seebeck coefficient against doping and temperature", "of": {"carriers": "electrons"}, "method": {"name": "Boltzmann equation at a constant relaxation time, on r²SCAN's bands with spin–orbit coupling", "program": "The DFT code and BoltzTraP2 26.3.1", "known_error": "In our only tests with gaps over 1 eV in r²SCAN, on three oxides and TiCoSb, whose gaps reach 2.2 eV, it fell short of all 14 measured coefficients, typically by a third. Our checks add no k-points between the lines that a note describes, so a value can occasionally be off by several times what they show, above all where many bands cross near an edge, as in a supercell."}, "notes": ["Each mass is that of one parabolic band with as many electrons and the same conductivity or Seebeck coefficient.", "The values without an axis are for grains of all orientations side by side.", "While one sign of carrier conducts, the coefficient depends on how the relaxation time changes with energy, and not on its length. The second set of values has scattering in proportion to the density of states, which in doped crystals missed measurements by more, nearly always falling short, and sometimes had the wrong sign.", "The highest power factor is sought among the dopings of 10¹⁷ to 10²¹ per cm³ that give the coefficient the carriers' own sign, and leave the Fermi level within 0.5 eV of the gap.", "Doping only moves the Fermi level in the static crystal's bands, which is crude at 10²¹ per cm³. Phonon drag and polarons are left out, and whether the crystal can be so doped or so heated isn't calculated.", "The remaining notes are on the crystal's structure and ground state.", "The gap of a halide in r²SCAN is typically 25 to 35% too narrow, by our tests."], "caution": "Some of these results are doubtful; see the notes after them.", "structure": {"cell": {"a": 4.823, "b": 6.047, "c": 12.523}, "sites": [["Cs", "4c", 0.2337, 0.25, 0.105], ["Be", "4c", 0.319, 0.25, 0.8203], ["F", "4c", 0.1409, 0.25, 0.7135], ["F", "8d", 0.2368, 0.5392, 0.382]], "relaxed_in": "r²SCAN", "starting_structure": "a calculated one from the Materials Cloud three-dimensional crystals database, as copied in the data set Massive Atomic Diversity"}, "values": {"net_doping_per_cm3": [1e+18, 1e+19, 1e+20, 1e+21], "seebeck_coefficient_microvolt_per_K": {"300 K": [-410, -219, -72, null], "600 K": [-501, -305, -129, null], "900 K": [-554, -357, -172, null]}, "seebeck_coefficient_with_scattering_by_density_of_states_microvolt_per_K": {"300 K": [-366, -178, -47, null], "600 K": [-454, -260, -93, null], "900 K": [-505, -309, -129, null]}, "seebeck_coefficient_by_axis_microvolt_per_K": {"a": {"300 K": [-410, -219, -72, null], "600 K": [-500, -305, -129, null], "900 K": [-554, -357, -171, null]}, "b": {"300 K": [-410, -219, -71, null], "600 K": [-500, -304, -128, null], "900 K": [-553, -356, -170, null]}, "c": {"300 K": [-410, -219, -72, null], "600 K": [-501, -305, -130, null], "900 K": [-555, -358, -174, null]}}, "conductivity_over_relaxation_time_1e18_per_ohm_m_s": {"300 K": [0.053, 0.53, 5.1, null], "600 K": [0.052, 0.52, 5.1, null], "900 K": [0.051, 0.51, 5.0, null]}, "conductivity_over_relaxation_time_by_axis_1e18_per_ohm_m_s": {"a": {"300 K": [0.049, 0.49, 4.8, null], "600 K": [0.048, 0.48, 4.7, null], "900 K": [0.047, 0.47, 4.6, null]}, "b": {"300 K": [0.05, 0.5, 4.8, null], "600 K": [0.049, 0.48, 4.7, null], "900 K": [0.047, 0.47, 4.6, null]}, "c": {"300 K": [0.06, 0.6, 5.8, null], "600 K": [0.059, 0.59, 5.8, null], "900 K": [0.058, 0.58, 5.7, null]}}, "fermi_level_above_the_conduction_band_bottom_eV": {"300 K": [-0.06, 0.01, 0.14, null], "600 K": [-0.17, -0.05, 0.13, null], "900 K": [-0.3, -0.12, 0.1, null]}, "conductivity_mass_in_electron_masses": {"300 K": [0.53, 0.53, 0.55, null], "600 K": [0.54, 0.54, 0.56, null], "900 K": [0.55, 0.56, 0.57, null]}, "seebeck_mass_in_electron_masses": {"300 K": [0.52, 0.53, 0.53, null], "600 K": [0.53, 0.53, 0.53, null], "900 K": [0.53, 0.53, 0.54, null]}, "highest_power_factor_over_relaxation_time_1e10_W_per_m_K2_s": {"300 K": 3.0, "600 K": 8.4, "900 K": 15}, "doping_at_that_power_factor_per_cm3": {"300 K": 3e+19, "600 K": 1e+20, "900 K": 2e+20}, "seebeck_coefficient_at_that_power_factor_microvolt_per_K": {"300 K": -130, "600 K": -132, "900 K": -133}, "gap_of_these_bands_eV": 7.65}, "ground_state": {"method": "r²SCAN", "program": "dft", "energy_above_hull_meV_per_atom": 0, "magnetic_order": "none"}, "notes_on_the_results": {"notes": ["The bands have a gap of 7.65 eV, against a gap of 7.66 eV without spin–orbit coupling.", "The sums count the calculated bands' states within 1.2 eV of the band edges, with BoltzTraP2's limit on the Fermi function's argument (fd._FD_XMAX) set to 60. For the second set, our script finds the mean squared velocity at each energy in bins of 0.005 meV, on up to eight randomly shifted k-meshes.", "BoltzTraP2 interpolated the bands from 450 k-points that symmetry leaves distinct, and misses further points near the edges by about 1 meV. The crystal's lattice planes lie up to 12.5 Å apart, so each k-point near a band edge was put on a line of 16 across the zone, at right angles to those planes. As a check, the sums were repeated with lines of half as many, and with a Fourier series that is smoother from one line to the next, each time with other random shifts. That changes the given tables of Seebeck coefficients and conductivities by 2% or less, with a coefficient's size taken as at least 86 μV/K and at most 500.", "A null Seebeck coefficient at one doping is where the Fermi level would lie over 0.5 eV beyond the gap, which wasn't calculated.", "The remaining notes are on the crystal's structure and ground state.", "The crystal's relaxation began in space group P2_12_12_1 with 20 atoms in the primitive cell, and ended within 0.03 Å of the higher symmetry of space group Pnma."]}, "run_times": {"this_property": ["r²SCAN+SOC single point with band energies, 3 runs (20 atoms, 24 k-points): from 18 s (bands at 30 k-points) to 25 s (bands at 31 k-points) on 16 vCPUs, summing to 66 s.", "r²SCAN+SOC single point with band energies, 2 runs (20 atoms, 24 k-points, bands at 178 k-points): 4.5 to 5.6 min each on 16 vCPUs (Intel Xeon).", "BoltzTraP2, band interpolation and Boltzmann transport, 3 runs (20 atoms, 22 bands): from 26 s (242 irreducible k-points) to 40 s (450 irreducible k-points) on 4 vCPUs (AMD EPYC), summing to 94 s.", "Together these used 3.1 vCPU-hours."]}}